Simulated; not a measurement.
{"formula": "Rb3U2NpTe6", "space_group": "C2/m", "property": "magnetic ordering temperature, exchange couplings and magnons", "method": {"name": "r²SCAN linear response, with a classical Monte Carlo", "program": "The DFT code and UppASD 6.0.2", "known_error": "Our tests had too few crystals with such spins to give its error."}, "notes": ["Because of the f moments of Np and U, none of the figures below is given as a value.", "The spins are turned slightly, with all the electrons free to relax, and the energy is mapped on E = −Σ J e·e over pairs of unit vectors, so a positive J favours parallel spins.", "The response is on a k-mesh of 32 points, with 252 empty bands and a smearing of 0.05 eV.", "The Curie–Weiss temperature is much rougher than an ordering temperature, and can have the wrong sign where couplings compete.", "The remaining notes are on the crystal's structure and ground state.", "A partly filled 5f shell has several states in r²SCAN, and a calculation can end in one that is up to 0.1 eV per atom above the lowest, with another gap and another ranking of the magnetic orders.", "The ground state's moments on uranium and neptunium are the spins alone, without the orbital moments that spin–orbit coupling brings. The real moments on uranium and neptunium, and their order, may be quite different, or they may vanish.", "The ground state's band edges weren't searched for again with spin–orbit coupling, so its gap with that may be too wide. The ground state's two gaps alone don't show whether spin–orbit coupling has inverted the bands.", "With spin–orbit coupling a gap in r²SCAN+rVV10 is usually too narrow, unless the bands are inverted, so it needn't be nearer the real one than the gap without.", "r²SCAN+rVV10 can choose the wrong magnetic order, or give one to a crystal that really has none."], "caution": "Some of these results are doubtful; see the notes after them.", "structure": {"cell": {"a": 8.009, "b": 13.866, "c": 8.834, "beta": 107.56}, "sites": [["Rb", "2a", 0, 0, 0], ["Rb", "4g", 0, 0.3331, 0], ["U", "4h", 0, 0.1666, 0.5], ["Np", "2d", 0, 0.5, 0.5], ["Te", "4i", 0.2364, 0, 0.7071], ["Te", "8j", 0.2352, 0.3338, 0.707]], "relaxed_in": "r²SCAN+rVV10", "starting_structure": "a calculated one from the Alexandria database"}, "values": {"neel_temperature_K": null}, "ground_state": {"method": "r²SCAN+rVV10", "program": "dft", "energy_above_hull_meV_per_atom": 0, "magnetic_order": "antiferromagnetic"}, "notes_on_the_results": {"notes": ["In this calculation it is an insulator, with a gap of 0.45 eV. That is judged on a k-mesh, between whose points so narrow a gap may close. Its spins are U 2.99 and Np 4.01 μB, with what they induce around them. Spin–orbit coupling is left out, and the functional describes the f moments of Np and U badly, so what follows may be far from the truth.", "The chief couplings in meV, each with the first atom's number of such neighbours and how their spins lie: U–U +2.16 to +3.13 (3 at 4.62 Å, parallel); U–Np +2.52 to +3.53 (3 at 4.62 Å, parallel), +0.15 (3 at 9.25 Å, parallel).", "All of one atom's couplings add up to: U +18.5, Np +19.6 meV. In such a sum each counts as positive where it favours this order. The model fades them out between 7 and 14 Å, and each sum is of the faded ones, though the chief couplings are given whole. Pairs that the crystal's symmetry relates have different couplings in this order, which no Heisenberg model on a rigid lattice would give. The couplings are therefore averaged, and then add up to: U +18.5, Np +19.6 meV. In the model, parallel spins lie 0.07 meV per spin below this order, with the structure held.", "Cooled in UppASD, the model ends in another collinear order, 0.07 meV per spin below this order. That gain is 0.8% of the cooled state's energy. In that state the U–Np pairs at 9.97 Å that are opposed in this order have a mean cosine of +1.00, and the U–U pairs at 9.97 Å that are opposed in this order have a mean cosine of +1.00. That is for the averaged couplings. With those that were calculated, a small turn lowers this order's energy.", "In a classical Monte Carlo (UppASD) the cooled state orders at 39 K, against 73 K in mean field. That state isn't the collinear order that was calculated. In one direction its order has next to no stiffness, since its layers or chains are hardly coupled or since couplings cancel, and a lone layer or chain of such spins never quite orders. So the Monte Carlo's figure is only an estimate: the temperature at which the order spreads across the finite sample that was simulated, or across one of its layers. Whether and where the real crystal orders would depend on its anisotropy and on quantum fluctuations, which are left out. The Curie–Weiss temperature is +72 K for these classical spins.", "In our tests this response put near neighbours' couplings up to about 4 meV too far in favour of the order that it started from. With couplings as weak as these, that can decide whether the order is stable, and raise its temperature and its magnons' energies and speeds.", "With the same couplings, quantum spins that all had one S would have mean-field and Curie–Weiss temperatures (S + 1)/S times as large as these classical ones. But the model's moments differ in size, and if the real spins do too, no such factor holds.", "The remaining notes are on the crystal's structure and ground state.", "In r²SCAN+rVV10, a gap as narrow as this crystal's is often half the real one, or less."]}, "run_times": {"this_property": ["r²SCAN single point (24 atoms, 24 k-points, spin-polarised, light settings): 5.6 min on 16 vCPUs (Intel Xeon).", "r²SCAN single point with exchange couplings (24 atoms, 32 k-points, spin-polarised): 33 min on 32 vCPUs (Intel Xeon).", "UppASD, classical Heisenberg Monte Carlo temperature scan with the model's ground state (6 spins and 234 couplings per cell, supercells of some thousands of spins): 1.9 min on 16 vCPUs (AMD EPYC).", "Together these used 20 vCPU-hours."]}}